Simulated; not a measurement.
{"formula": "MgZnMnF6", "space_group": "P-31c", "property": "surface energy and band edges", "of": {"face": "(1 0 -1 1)", "terminations": ["F, with Zn at 0.42 Å and F at 0.94 Å beneath it as cut", "F, with F at 0.48 Å, Mn at 0.56 Å and Zn at 0.89 Å beneath it as cut"]}, "method": {"name": "r²SCAN+U (U = 1.7 eV on Mn) on a slab, with HSE06 for the band edges that are marked so", "program": "dft", "known_error": "Magnets with a gap are untested, and on ten faces of other crystals ionisation energies were on average 0.8 eV too low in r²SCAN and 0.4 eV off in HSE06, and up to 1.7 and 1.1 too low. No slab in those tests had a U."}, "notes": ["The slab was started in the crystal's magnetic order, and no other was tried at the face.", "The band edges are the crystal's own, and leave out the face's states in the gap, which either side may hold.", "The moments are sizes, for each element's outermost atoms, however deep those lie. Each is within a sphere whose radius is about 0.4 of its atom's shortest bond, so a change in that bond at the face changes the value by that alone.", "The cut isn't flat, but goes round some atoms.", "The cut breaks 7.6 Mn–F (2.15 Å), 5.7 Zn–F (2.03 Å) and 1.9 Mg–F (1.98 Å) bonds per nm², for the two new faces together.", "The slab's two sides differ, so its energy and stress are their means, and any pair of numbers is in the order of the terminations.", "With a U, the d or f electrons at a face may have several states, and no other was sought.", "The slab is bare and stoichiometric. A learned potential (PET-OMat) chose its cut and starting positions, from which r²SCAN+U relaxed it, with its middle held. A reconstruction may have been missed.", "The remaining notes are on the crystal's structure and ground state.", "In our tests on five chlorides and bromides, the gap in r²SCAN with a U was up to 1.5 eV too narrow. We have tested no fluoride, whose gap may be several eV too narrow.", "r²SCAN+U can choose the wrong magnetic order, or give one to a crystal that really has none."], "caution": "The crystal's structure or ground state is in some doubt; see the notes after the results.", "structure": {"cell": {"a": 5.161, "c": 9.139}, "sites": [["Mg", "2c", "1/3", "2/3", 0.25], ["Zn", "2d", "2/3", "1/3", 0.25], ["Mn", "2b", 0, 0, 0], ["F", "12i", 0.0067, 0.3462, 0.1329]], "relaxed_in": "r²SCAN+U (U = 1.7 eV on Mn)", "starting_structure": "a calculated one from the Alexandria database", "slab": {"atoms": 90, "thickness_A": 20.1, "surface_cell": {"a": 5.16, "b": 10.5, "gamma": 75.8}}}, "values": {"mean_surface_energy_J_per_m2": 0.71, "ionisation_energy_eV": [6.88, 6.81], "electron_affinity_eV": [2.8, 2.73], "ionisation_energy_hse06_eV": [7.64, 7.56], "electron_affinity_hse06_eV": [2.36, 2.27], "filled_surface_states_above_valence_top_eV": 0.33, "mean_tensile_surface_stress_averaged_over_directions_N_per_m": 0.1, "outer_atoms_move_out_from_slab_middle_A": [{"F": 0.02}, {"F": -0.08}], "moment_within_spheres_of_topmost_atoms_μB": [{"Mn": 4.14}, {"Mn": 4.03}], "their_moment_within_spheres_in_the_crystal_μB": [{"Mn": 4.31}, {"Mn": 4.31}]}, "ground_state": {"method": "r²SCAN+U", "program": "dft", "energy_above_hull_meV_per_atom": 19, "magnetic_order": "antiferromagnetic", "kind_of_order_is_decided_in_this_method": false}, "notes_on_the_results": {"notes": ["Another cut of this face gives 0.81 J/m², as the mean of its two sides.", "The remaining notes are on the crystal's structure and ground state.", "The magnetic order is undecided, since the lowest states are too close to rank with confidence.", "The gap depends on the order: in r²SCAN+U and on the same k-points, another state, with a net moment of 5.0 μB per formula unit, has a gap that is 0.37 eV narrower."]}, "run_times": {"this_property": ["The learned potential PET-OMat, first guess at the structure, which DFT may not use (18 atoms): 8 s on 4 vCPUs (Intel Xeon).", "The learned potential PET-OMat, screening and relaxations of candidate slabs, 4 runs: from 84 s (at most 96 atoms, 1 face) to 5.2 min (at most 96 atoms, 11 faces) on 16 vCPUs, summing to 12 min.", "r²SCAN+U relaxation in a fixed cell, 10 runs (8 k-points, spin-polarised, cell with vacuum): from 30 s (54 atoms, 5 steps) to 2.3 min (90 atoms, 4 steps) on 16 vCPUs, summing to 13 min.", "r²SCAN+U single point, 17 runs (spin-polarised, cell with vacuum): from 11 s (54 atoms, 6 k-points) to 2.0 min (90 atoms, 8 k-points) on 16 vCPUs, summing to 15 min.", "r²SCAN+U single point, 3 runs (18 atoms, spin-polarised): from 24 s (48 k-points) to 33 s (72 k-points) on 4 vCPUs (Intel Xeon), summing to 88 s.", "r²SCAN+U single point with band energies, 5 runs (bands at 22 k-points, spin-polarised, cell with vacuum): from 3.4 min (90 atoms, 8 k-points) to 10 min (90 atoms, 12 k-points) on 16 vCPUs, summing to 27 min.", "r²SCAN+U single point with band energies, 2 runs (18 atoms, bands at 1 k-point, spin-polarised): 13 s (32 k-points) and 13 s (48 k-points) on 4 vCPUs (Intel Xeon).", "HSE06 single point (18 atoms, 32 k-points, spin-polarised): 21 s on 16 vCPUs (AMD EPYC).", "HSE06 single point, 5 runs (spin-polarised, cell with vacuum): from 2.1 min to 5.4 min (both of those: 54 atoms, 6 k-points) on 16 vCPUs, summing to 17 min.", "Together these used 23 vCPU-hours.", "These runs were for 5 cuts of its faces together."]}}